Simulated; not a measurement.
{"formula": "Ba3SrCo4O12", "space_group": "Pmm2", "property": "magnetic ordering temperature, exchange couplings and magnons", "method": {"name": "r²SCAN+U (U = 2.3 eV on Co) fit to collinear orders' energies, with a classical Monte Carlo", "program": "The DFT code and UppASD 6.0.2", "known_error": "On oxides and fluorides with a U it was mostly too low, and came within a quarter of the measured ordering temperature for 7 of 9 in our first test but only 1 of 11 in a second, where it gave 0.1 to 2 times the measured one, and it was far too high for a ferromagnetic iodide."}, "notes": ["These values belong to the calculated collinear order, which may well not be the real one, and another order would have others.", "The couplings are from the energies of collinear orders, with the relaxed crystal held. 15 runs were made, in cells of up to 40 atoms. The k-meshes have 16 to 36 points.", "The model leaves out anisotropy, which can hold a collinear order against a small gain.", "The Curie–Weiss temperature is much rougher than an ordering temperature, and can have the wrong sign where couplings compete.", "A coupling's neighbours are the number of such pairs that an atom of its first site has, on average.", "With the same couplings, quantum spins S would have mean-field and Curie–Weiss temperatures (S + 1)/S times as large as these classical ones.", "With a U the couplings and magnons may still be too strong. Classical spins order too low, which can hide that in the temperature.", "An element's sites are numbered as they come in the structure.", "The remaining notes are on the crystal's structure and ground state.", "In our tests on oxides, the gap in r²SCAN with a U missed measured ones by 0.5 eV on average, and was about as often too wide as too narrow.", "r²SCAN+U can choose the wrong magnetic order, or give one to a crystal that really has none."], "caution": "Some of these results are doubtful; see the notes after them.", "values": {"neel_temperature_K": null, "mean_field_temperature_K": null, "curie_weiss_temperature_K": 153, "model_keeps_the_order": false, "magnon_bandwidth_meV": null, "mean_spins_with_what_they_induce_μB": {"Co1": 1.0, "Co2": 1.0}, "chief_couplings": [{"pair": "Co1–Co1", "distance_Å": 2.37, "neighbours": 2, "spins": "parallel", "J_meV": 17.9}, {"pair": "Co1–Co1", "distance_Å": 4.75, "neighbours": 2, "spins": "parallel", "J_meV": 2.1}, {"pair": "Co2–Co2", "distance_Å": 2.37, "neighbours": 2, "spins": "parallel", "J_meV": 18.3}, {"pair": "Co2–Co2", "distance_Å": 4.75, "neighbours": 2, "spins": "parallel", "J_meV": 1.9}, {"pair": "Co1–Co2", "distance_Å": 5.54, "neighbours": 2, "spins": "half opposed", "J_meV": -0.12}, {"pair": "Co1–Co2", "distance_Å": 5.67, "neighbours": 2, "spins": "half opposed", "J_meV": -0.11}]}, "structure": {"cell": {"a": 4.749, "b": 5.611, "c": 9.705}, "sites": [["Ba", "1a", 0, 0, 0], ["Ba", "1b", 0, 0.5, 0.4976], ["Ba", "1c", 0.5, 0, 0.6665], ["Sr", "1d", 0.5, 0.5, 0.1645], ["Co", "2e", 0.2498, 0, 0.329], ["Co", "2f", 0.2498, 0.5, 0.8365], ["O", "1a", 0, 0, 0.4804], ["O", "1b", 0, 0.5, 0.9872], ["O", "1c", 0.5, 0, 0.1788], ["O", "1d", 0.5, 0.5, 0.6859], ["O", "2g", 0, 0.2236, 0.2552], ["O", "2g", 0, 0.2785, 0.7605], ["O", "2h", 0.5, 0.2249, 0.4013], ["O", "2h", 0.5, 0.28, 0.9133]], "relaxed_in": "r²SCAN+U (U = 2.3 eV on Co)", "starting_structure": "a calculated one from the Materials Project"}, "ground_state": {"method": "r²SCAN+U", "program": "dft", "energy_above_hull_meV_per_atom": 11, "magnetic_order": "antiferromagnetic", "kind_of_order_is_decided_in_this_method": false}, "notes_on_the_results": {"notes": ["They are fitted to E = −Σ J e·e over pairs of unit vectors, so a positive J favours parallel spins. There are 8 couplings, out to 5.7 Å, which take in those of longer bonds. The fit has no separate term for 2 bonds within that reach. The fit misses the energies by 0.09 meV per spin, where those energies span 36 meV per spin.", "All of one atom's couplings add up to: Co1 +39.9, Co2 +40.4 meV. In such a sum each counts as positive where it favours this order. In the model, parallel spins lie 0.23 meV per spin above this order, with the structure held.", "Cooled in UppASD, the model ends in another collinear order, 0.22 meV per spin below this order. That gain is 1.1% of the cooled state's energy. In that state the Co1–Co2 pairs at 5.54 Å that are parallel in this order have a mean cosine of −1.00, and the Co1–Co2 pairs at 5.67 Å that are parallel in this order have a mean cosine of −1.00.", "In a classical Monte Carlo (UppASD) the cooled state orders at 25 K, against 157 K in mean field. Since that state isn't the collinear order that was calculated, neither of its temperatures is given as a value. Its couplings of over a twentieth of the strongest join the spins only into chains. The Monte Carlo's figure then rests on what little holds the order together, and on the shape of the sample that was simulated, so it isn't given as a value. Whether and where the real crystal orders would also depend on quantum fluctuations and on the anisotropy, which is left out.", "The remaining notes are on the crystal's structure and ground state.", "The magnetic order is undecided, since the lowest states are too close to rank with confidence.", "The gap depends on the order: in r²SCAN+U and on the same k-points, another state, with a net moment of 4.0 μB per formula unit, has a gap that is 0.10 eV narrower."]}, "run_times": {"this_property": ["r²SCAN+U single point, 3 runs (40 atoms, 16 k-points, spin-polarised): 22 to 43 s each on 16 vCPUs (AMD EPYC), summing to 1.7 min.", "r²SCAN+U single point, 12 runs (spin-polarised): from 34 s (20 atoms, 36 k-points) to 96 s (40 atoms, 16 k-points) on 4 vCPUs (AMD EPYC), summing to 13 min.", "UppASD, classical Heisenberg Monte Carlo temperature scan with the model's ground state (8 spins and 32 couplings per cell, supercells of some thousands of spins): 39 s on 16 vCPUs (Intel Xeon).", "Together these used 91 vCPU-minutes."]}}